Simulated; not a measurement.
{"what": "The passage of one Rh atom through monolayer 1T-HfSe₂ with two Se vacancies, one in each face and as close as they can be.", "series": ["Metals through monolayer 1T-HfSe₂ with two Se vacancies, one in each face and as close as they can be (the metal changes)", "Rh through openings in monolayer 1T-HfSe₂ (the opening changes)", "Rh through sheets with two chalcogen vacancies, one in each face and as close as they can be (the sheet changes)"], "method": "Plane-wave PAW DFT in our DFT code, with a smooth cutoff about 450 eV, Gaussian smearing of 0.01 eV, a dipole correction and a search for lower electronic states at each minimum and top. Structures, and every value that names no other method, are from r²SCAN+rVV10 on Γ alone, at its own lattice constant. The values of HSE06+rVV10, rev-vdW-DF2, RPBE are single points at those structures, and not their own minima or saddles. HSE06's rVV10 has our DFT code's own fitted damping. RPBE has no dispersion. Each value under energies includes the change that r²SCAN+rVV10 gave on a Γ-centred 3×3 k-mesh. The periodic cell is neutral, with one guest, and the sheet free-standing, with no substrate, metal film or field. Energies are static, with no zero-point or thermal terms, and with collinear spin and no spin–orbit coupling.", "search": "The learned potential PET-MAD-S 1.6 proposed the structures: it dropped the atom on up to ten spots of each face (or of one, where they're alike) and put it at 16 random places in the sheet, all within 3.5 Å of the defect's middle, and relaxed 6 ways through, of which 3 had their minima relaxed in DFT. The minima and tops given here were then relaxed in r²SCAN+rVV10, with every atom free and the cell fixed, the tops by a climbing elastic band. The atom was also dropped into the widest channel in r²SCAN+rVV10 itself. The path is the lowest over all those hops, which may be joined through copies by symmetry. Hops that looked far lower than the highest weren't climbed. No path was tried on which the atom stays behind in place of one of the sheet's, so a lower route may exist.", "lab_check": "The barriers are unchecked, as we found no measured one for a metal's passage through a known opening. Against related measurements, mostly on supported sheets or bulk crystals, r²SCAN+rVV10 missed two of our marks. Taking a top under the free atom's energy plus 0.3 eV as passable, it gave 4 of 5 reported outcomes (3 of them inferred with DFT's help), but not the only one that was blocked, Au at bilayer silica. For K on graphene it gave a binding 46% (0.46 eV) stronger, and a height just over 7% lower, than those on graphite, against marks of 25% and 7%. It met our marks on 6 bond lengths in graphene's holes (1.2% off on average; 4 are EXAFS fits of N-doped carbon powders) and on adatoms' sites and magnetism (5 of 6 right, but not Co's site).", "known_errors": "The search can miss a lower path or minimum. A second one, with other random starts and twice the effort, moved 5 of 58 random cases' barriers by over 0.1 eV: one down by 0.4 eV (53%), and four up by 8 to 14%. Another learned potential led DFT to a barrier over 0.1 eV lower in 2 of 27 (by 4 to 5%), and to such a deeper minimum in 1 of 28 (by 7% of its binding). Cells about twice as large moved 10 barriers by 0.05 eV on average (1.5% of their mean, but 45% of the smallest), and their binding energies by up to 7%, though the cases that depend most on the k-mesh weren't among them. In 4 cases VASP, on the same structures, differed by up to 0.02 eV in the barrier (at most 8%) and up to 0.13 eV in the binding energy (29% of that one).", "definitions": "A minimum counts if the guest has pulled none of the sheet's atoms from its place and lies within 4.3 Å of the defect's axis, or else only where no other was found. A landing is the lowest such one that an atom dropped from that side relaxed into, which can lie within the sheet, or at which the proposed paths stopped at over 2.1 Å from the middle on that side, if the way from there has the same top. A barrier is the path's top over that landing, so it leaves out the energy to get away again afterwards. The binding energy is the free atom's and the empty sheet's, less that of the deepest minimum that counts, which needn't lie on the path. A height is over the sheet's middle plane, as that lies about the atom. The solid metal is fcc Rh.", "empty_sheet": {"cell": "Hf16Se30", "unstrained_lattice_constant_A": 3.755, "faces_are_alike": true, "widest_straight_channel_radius_to_the_nuclei_A": 2.28, "cell_moment_muB": {"r²SCAN+rVV10": 2.0, "HSE06+rVV10": 2.0, "rev-vdW-DF2": 2.0, "RPBE": 2.0}, "about_the_moments": "On the finer k-mesh r²SCAN+rVV10 gives the cell 1.78 μB, so these moments, and the splitting of any levels, come partly from the coarser one.", "highest_filled_and_lowest_empty_level_from_the_upper_vacuum_eV": {"r²SCAN+rVV10": [-4.89, -4.8], "HSE06+rVV10": [-4.94, -4.68]}, "about": "This is the lowest form that was found from starts near the plain cut. One whose atoms have hopped to other sites could be lower.", "largest_move_as_the_opening_relaxed_A": 0.4}, "free_atom_moment_muB": {"r²SCAN+rVV10": 3.0, "HSE06+rVV10": 3.0, "rev-vdW-DF2": 3.0, "RPBE": 3.0}, "outcome": "In r²SCAN+rVV10 the cell's moment is 1 μB at the upper landing and 3 at the top, so the barrier assumes that the spin changes freely on the way. In r²SCAN+rVV10 the opening holds the atom 2.8 eV more tightly than the perfect sheet does, so getting away costs more than passing.", "energies": {"barrier_from_above_eV": {"r²SCAN+rVV10": 1.32, "HSE06+rVV10": 1.31, "rev-vdW-DF2": 1.23, "RPBE": 1.33}, "binding_energy_eV": {"r²SCAN+rVV10": 6.91, "HSE06+rVV10": 6.47, "rev-vdW-DF2": 7.03, "RPBE": 5.97}, "top_over_the_free_atom_eV": {"r²SCAN+rVV10": -5.59, "HSE06+rVV10": -5.16, "rev-vdW-DF2": -5.8, "RPBE": -4.63}, "deepest_minimum_over_the_solid_metal_eV": {"r²SCAN+rVV10": -1.13}, "top_over_the_solid_metal_eV": {"r²SCAN+rVV10": 0.19}, "deepest_minimum_over_an_adatom_on_the_perfect_sheet_eV": {"r²SCAN+rVV10": -2.81, "HSE06+rVV10": -2.65, "rev-vdW-DF2": -2.35, "RPBE": -2.31}, "top_over_an_adatom_on_the_perfect_sheet_eV": {"r²SCAN+rVV10": -1.49, "HSE06+rVV10": -1.34, "rev-vdW-DF2": -1.12, "RPBE": -0.98}}, "agreement": {"barrier_from_above": "The 4 functionals span 0.10 eV (8% of r²SCAN+rVV10's value), and agree on the sign.", "binding_energy": "The 4 functionals span 1.06 eV (15% of r²SCAN+rVV10's value), and agree on the sign.", "top_over_the_free_atom": "The 4 functionals span 1.17 eV (21% of r²SCAN+rVV10's value), and agree on the sign."}, "rates": {"about": "log₁₀ of the passages a second of an atom at the upper landing, by Arrhenius's law with an assumed, and not calculated, attempt frequency of 10¹³ per second. It leaves out getting away on the far side, and the atom's leaving by easier ways.", "at_100_C": {"r²SCAN+rVV10": -4.8, "HSE06+rVV10": -4.7, "rev-vdW-DF2": -3.6, "RPBE": -5.0, "spread_in_decades": 1.4}, "at_400_C": {"r²SCAN+rVV10": 3.1, "HSE06+rVV10": 3.2, "rev-vdW-DF2": 3.8, "RPBE": 3.0, "spread_in_decades": 0.7}}, "landing_from_above": {"height_A": 1.47, "nearest_neighbours_A": {"Hf": [2.53, 2.54, 2.54]}, "guest_hirshfeld_moment_muB": 0.01, "guest_bader_charge_e": -1.09, "largest_move_of_a_sheet_atom_A": 0.53, "cell_moment_muB": {"r²SCAN+rVV10": 1.0, "HSE06+rVV10": 1.0, "rev-vdW-DF2": 1.0, "RPBE": 1.0}, "about_the_moments": "On the finer k-mesh r²SCAN+rVV10 gives the cell 0.75 μB, so these moments, and the splitting of any levels, come partly from the coarser one.", "highest_filled_and_lowest_empty_level_from_the_upper_vacuum_eV": {"r²SCAN+rVV10": [-4.9, -4.74], "HSE06+rVV10": [-4.96, -4.62]}}, "top_of_the_path": {"height_A": -0.24, "nearest_neighbours_A": {"Hf": [2.49, 2.52, 2.55], "Se": [2.69]}, "guest_hirshfeld_moment_muB": 0.5, "guest_bader_charge_e": -0.84, "largest_move_of_a_sheet_atom_A": 0.27, "cell_moment_muB": {"r²SCAN+rVV10": 3.0, "HSE06+rVV10": 3.0, "rev-vdW-DF2": 3.0, "RPBE": 3.0}, "about_the_moments": "On the finer k-mesh r²SCAN+rVV10 gives the cell 0.78 μB, so these moments, and the splitting of any levels, come partly from the coarser one.", "highest_filled_and_lowest_empty_level_from_the_upper_vacuum_eV": {"r²SCAN+rVV10": [-5.0, -4.87], "HSE06+rVV10": [-5.06, -4.76]}, "energy_of_bending_the_sheet_alone_eV": 0.3}, "path": {"about": "From above to below, in r²SCAN+rVV10, without the finer mesh. Energies count from the landing from above, and the images' include the smearing's entropy.", "steps": [{"minimum_eV": 0.0, "height_A": 1.47, "nearest_neighbours_A": {"Hf": [2.53, 2.54, 2.54]}}, {"hop": "climbed", "top_eV": 0.52, "images_height_A": [1.47, 1.24, 1.05, 1.01, 1.02], "images_eV": [0.0, 0.17, 0.52, 0.43, 0.38], "images_cell_moment_muB": [1.0, 1.0, 1.0, 1.0, 1.0]}, {"minimum_eV": 0.38, "height_A": 1.02, "nearest_neighbours_A": {"Hf": [2.52, 2.52, 2.63], "Se": [2.58, 2.58]}}, {"hop": "climbed", "top_eV": 1.42, "images_height_A": [1.02, 0.55, -0.24, -0.83, -1.22, -1.47], "images_eV": [0.38, 0.76, 1.42, 1.19, 0.34, 0.0], "images_cell_moment_muB": [1.0, 1.0, 3.0, 3.0, 1.0, 1.0]}, {"minimum_eV": 0.0, "height_A": -1.47, "nearest_neighbours_A": {"Hf": [2.53, 2.54, 2.54]}}], "crosses_this_far_from_the_axis_A": 1.0, "higher_paths_tops_eV": [1.48, 1.48]}, "structures": {"about": "Cartesian positions in Å, from r²SCAN+rVV10, of the guest and of 24 of the sheet's atoms about its way.", "cell": [[15.019, 0.0, 0.0], [-7.51, 13.007, 0.0], [0.0, 0.0, 17.0]], "empty": ["Hf -1.10 1.91 0.00", "Hf -2.87 4.96 0.00", "Se -0.92 3.84 1.60", "Se -2.86 2.72 -1.60", "Hf 2.87 -4.96 0.00", "Hf 1.10 -1.91 0.00", "Se 2.86 -2.72 1.60", "Se 0.92 -3.84 -1.60", "Hf 3.10 1.79 -0.24", "Se 4.64 0.57 1.47", "Se 2.68 -0.51 -1.49", "Hf 0.95 4.90 -0.06", "Se 2.81 3.73 1.47", "Se 0.90 2.58 -1.49", "Hf 4.72 -1.63 -0.06", "Se -4.85 -2.80 1.69", "Hf -4.72 1.63 0.06", "Se -2.68 0.51 1.49", "Se -4.64 -0.57 -1.47", "Se -4.67 3.80 1.60", "Hf -0.95 -4.90 0.06", "Hf -3.10 -1.79 0.24", "Se -0.90 -2.58 1.49", "Se -2.81 -3.73 -1.48"], "landing_from_above": ["Rh 0.92 0.53 1.46", "Hf -0.80 1.83 0.13", "Hf -2.85 4.90 -0.06", "Se -0.90 3.89 1.60", "Se -2.76 2.66 -1.50", "Hf 2.82 -4.92 -0.06", "Hf 1.18 -1.61 0.13", "Se 2.91 -2.72 1.60", "Se 0.92 -3.72 -1.50", "Hf 2.67 1.54 -0.06", "Se 4.64 0.52 1.50", "Se 2.81 -0.60 -1.66", "Hf 0.98 4.92 -0.09", "Se 2.76 3.76 1.50", "Se 0.89 2.73 -1.66", "Hf 4.75 -1.61 -0.09", "Se -4.87 -2.81 1.74", "Hf -4.68 1.63 0.04", "Se -2.68 0.52 1.50", "Se -4.60 -0.58 -1.45", "Se -4.67 3.81 1.57", "Hf -0.93 -4.87 0.04", "Hf -3.10 -1.79 0.32", "Se -0.89 -2.58 1.50", "Se -2.81 -3.69 -1.45"], "top_of_the_path": ["Rh -0.91 -0.48 -0.27", "Hf -1.11 2.00 -0.25", "Hf -2.86 4.98 0.01", "Se -0.91 3.83 1.54", "Se -2.98 2.83 -1.72", "Hf 2.87 -4.96 0.06", "Hf 1.12 -1.96 -0.03", "Se 2.89 -2.73 1.65", "Se 0.94 -3.93 -1.60", "Hf 3.09 1.79 -0.26", "Se 4.62 0.59 1.49", "Se 2.71 -0.52 -1.48", "Hf 0.95 4.93 -0.05", "Se 2.80 3.71 1.47", "Se 0.98 2.68 -1.60", "Hf 4.72 -1.63 0.00", "Se -4.84 -2.79 1.69", "Hf -4.69 1.61 0.00", "Se -2.68 0.59 1.44", "Se -4.69 -0.59 -1.52", "Se -4.66 3.77 1.58", "Hf -0.95 -4.90 0.07", "Hf -3.06 -1.78 0.17", "Se -0.91 -2.70 1.55", "Se -2.83 -3.79 -1.50"]}, "run_times": ["relaxation with r²SCAN+rVV10 in our DFT code (3 atoms): 8 s on 8 vCPUs (AMD EPYC).", "starting structures, relaxed by the learned potential PET-MAD-S 1.6 (46 atoms): 51 s on 4 vCPUs (AMD EPYC).", "r²SCAN+rVV10 relaxations in our DFT code, with searches for lower electronic states, 25 runs (46 to 47 atoms): 120 to 891 s each on 16 vCPUs (AMD EPYC, Intel Xeon).", "a search for resting places and paths, by the learned potential PET-MAD-S 1.6 (47 atoms): 414 s on 8 vCPUs (AMD EPYC).", "r²SCAN+rVV10 climbing elastic band in our DFT code, with a search for lower electronic states at its top, 6 runs (47 atoms): 524 to 1,502 s each on 16 vCPUs (AMD EPYC).", "single points in our DFT code, with searches for lower electronic states, by r²SCAN+rVV10, rev-vdW-DF2, RPBE, 4 runs (1 to 47 atoms): 60 to 919 s each on 16 vCPUs (AMD EPYC, Intel Xeon).", "HSE06+rVV10 single point in our DFT code, started from r²SCAN+rVV10's, with searches for lower electronic states, 4 runs (1 to 47 atoms): 14 to 49 s each on one H200.", "single points in our DFT code, with searches for lower electronic states, by r²SCAN+rVV10 (46 atoms): 301 s on 16 vCPUs (AMD EPYC).", "r²SCAN+rVV10 relaxation of the solid metal in our DFT code (1 atoms): 10 s on 8 vCPUs (AMD EPYC)."]}